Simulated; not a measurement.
{"formula": "V2WAl", "space_group": "Ama2", "property": "orbital make-up of the electronic states", "method": {"name": "r²SCAN, with Löwdin's projections of the states", "program": "our DFT code", "known_error": "In our tests on 61 crystals, our DFT code and VASP agreed within 0.05 eV on a centre and 1 point on a share nine times in ten, but another choice of orbitals often changes a share by 10 to 60% of itself, and typically moves a centre by 0.1 eV, or by 0.3 for an early metal's d and 0.7 for a metal's p."}, "notes": ["Our DFT code projects the states on free atoms' orbitals, made orthogonal by Löwdin's method, and our own script averages over energy, so counts and shares are approximate.", "A shell's centre is the mean energy of the middle 80% of its filled states, over all its element's atoms, and its marks are the means around their 10% and 90% points. Its count includes its share of the bonds, so a formally empty shell has one too.", "Energies are from the Fermi level, and states are counted down to −17 eV. A shell may have gaps between its marks, so its centre is a mean and needn't be a level. Weight in a distant band can pull a mark far out, and the centre too.", "Densities of states are of both spins, and are converged to about 5%, except beside narrow peaks and in dips. Those at the Fermi level are averaged over about 0.1 eV, so beside a steep edge they take in its tail.", "The rest of the states lies in shells that aren't named, such as most elements' outer s, or in no orbital, as between the atoms. Most metals' empty p shells aren't projected on, so their neighbours' counts and shares take in part of that weight.", "These states are calculated without spin–orbit coupling, which would split W 5d."], "caution": "The crystal's structure or ground state is in some doubt; see the notes after the results.", "structure": {"cell": {"a": 4.807, "b": 6.825, "c": 6.95}, "sites": [["V", "4a", 0, 0, 0], ["V", "4b", 0.25, 0.1327, 0.3894], ["W", "4b", 0.25, 0.374, 0.1315], ["Al", "4b", 0.25, 0.257, 0.7573]], "relaxed_in": "r²SCAN", "starting_structure": "a calculated one from the Open Quantum Materials Database"}, "values": {"filled_shells": {"V 3d": {"electrons_per_atom": 3.9, "centre_eV": -1.49, "lower_mark_eV": -3.6, "upper_mark_eV": -0.2}, "W 5d": {"electrons_per_atom": 5.2, "centre_eV": -2.22, "lower_mark_eV": -4.4, "upper_mark_eV": -0.5}, "Al 3p": {"electrons_per_atom": 2.5, "centre_eV": -2.84, "lower_mark_eV": -5.2, "upper_mark_eV": -0.8}}, "states_at_the_fermi_level_per_eV_per_atom": 0.91, "mean_states_per_eV_per_atom_in_ranges_from_the_fermi_level": {"−1.5 to 0 eV": 1.1, "−0.3 to 0 eV": 1.33, "0 to 0.3 eV": 0.82, "0 to 1.5 eV": 0.61}, "shares_at_the_fermi_level_percent": {"V 3d": 70, "W 5d": 17, "Al 3p": 6, "the rest": 8}, "states_at_the_fermi_level_per_eV_per_atom_of_its_element": {"V 3d": 1.28, "W 5d": 0.62, "Al 3p": 0.2}}, "ground_state": {"method": "r²SCAN", "program": "our DFT code", "energy_above_hull_meV_per_atom": 71, "magnetic_order": "ferromagnetic"}, "notes_on_the_results": {"notes": ["Within 1.5 eV of the Fermi level the density of states, per eV and atom and averaged over about 0.1 eV, is highest (1.60) at −0.25 eV. It stays above half of that from −0.83 to +0.18 eV. Within 1.5 eV of the Fermi level it is lowest (0.40) at +0.50 eV.", "The remaining notes are on the crystal's structure and ground state.", "DFT often gives a metal weak moments that the real one lacks, so this one's may not be real."]}, "run_times": {"this_property": ["Our DFT code, r²SCAN single point with density of states (8 atoms, 392 k-points, 14×14×14 k-mesh for the density of states, spin-polarised): 95 s on 16 vCPUs (AMD EPYC)."]}}